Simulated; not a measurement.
{"formula": "K3AuS2", "space_group": "R-3c", "property": "effective masses", "method": {"name": "r²SCAN+rVV10 without spin–orbit coupling or phonons, as the bare bands' conductivity masses, averaged over each edge's carriers at 300 K", "program": "The DFT code and BoltzTraP2 26.3.1", "known_error": "We have no test on bands as narrow as its holes', whose masses depend strongly on the functional, and whose real carriers often hop as small polarons, while in our tests the electrons' masses of 12 semiconductors were 8% off HSE06's."}, "notes": ["A carrier's mass is the harmonic mean over directions.", "The distance to the next band is the least at one k-point, among the states within 0.1 eV of the edge.", "Spin–orbit coupling on its heavy atoms can change the masses markedly.", "Coordinates of k are in the reciprocal axes of the conventional cell.", "The remaining notes are on the crystal's structure and ground state.", "The gap in r²SCAN+rVV10 is typically 20 to 30% too narrow, by our tests."], "caution": "Some of these results are doubtful; see the notes after them.", "structure": {"cell": {"a": 8.539, "c": 17.568}, "sites": [["K", "18e", 0.284, 0, 0.25], ["Au", "6b", 0, 0, 0], ["S", "12c", 0, 0, 0.1317]], "relaxed_in": "r²SCAN+rVV10", "starting_structure": "a calculated one, made by putting other elements into a structure from the Materials Project or the Crystallography Open Database and relaxing it with the learned potential PET-OMat"}, "values": {"electron_mass_mₑ": 0.57, "electron_masses_by_direction_mₑ": {"in the ab plane": 1.3, "along c": 0.27}, "electron_density_of_states_mass_mₑ": 0.77, "effective_density_of_conduction_states_at_300_K_per_cm3": 1.7e+19, "conduction_bottom_at": "Γ", "distance_to_the_next_conduction_band_eV": 0.6, "hole_mass_mₑ": 10, "hole_masses_by_direction_mₑ": {"in the ab plane": 24, "along c": 4.8}, "hole_density_of_states_mass_mₑ": 20, "effective_density_of_valence_states_at_300_K_per_cm3": 2.2e+21, "valence_top_at": "zone-boundary point k = (0, 0.5, 1)", "distance_to_the_next_valence_band_eV": 0.0}, "ground_state": {"method": "r²SCAN+rVV10", "program": "dft", "energy_above_hull_meV_per_atom": 0, "magnetic_order": "none"}, "notes_on_the_results": {"notes": ["A check of the slopes at some points suggests that the interpolation makes the holes about 10% too heavy."]}, "run_times": {"this_property": ["r²SCAN+rVV10 single point with band energies (12 atoms, 3×3×3 k-mesh, bands at 26 k-points): 28 s on 4 vCPUs (Intel Xeon).", "r²SCAN+rVV10 single point with band energies, 5 runs (12 atoms, 3×3×3 k-mesh): from 10 s (bands at 170 k-points) to 35 s (bands at 320 k-points) on 16 vCPUs (Intel Xeon), summing to 99 s.", "BoltzTraP2, band interpolation and Boltzmann transport (12 atoms, 5 bands, 534 irreducible k-points): 17 s on 4 vCPUs (AMD EPYC).", "Together these used 29 vCPU-minutes."]}}